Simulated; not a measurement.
{"formula": "La2Pd5Au5", "space_group": "Pmmm", "property": "Mössbauer parameters", "of": {"nucleus": "197Au"}, "method": {"name": "r²SCAN", "program": "dft", "known_error": "Those of linear gold(I) were 11 to 38% too small, and those of square-planar gold(III) up to 1.9 mm/s off, most of all where the measured one is near zero."}, "notes": ["Spin–orbit coupling is left out, which can move the gradients at and beside Au. In our tests it moved some heavy elements' by next to nothing, and Bi's in Bi₂Se₃ by over half.", "Where the asymmetry is near 1, the signs and Vzz's axis say little.", "The line was fitted to shifts from −1.47 to +2.45 mm/s, so one outside that range may be further off."], "values": {"sites": {"Au1": {"isomer_shift_mm_per_s": null, "quadrupole_splitting_mm_per_s": 2.94, "Vzz_1e21_V_per_m2": 24.4, "asymmetry": 0.93, "Vzz_axis": "along b"}, "Au2": {"isomer_shift_mm_per_s": null, "quadrupole_splitting_mm_per_s": -2.98, "Vzz_1e21_V_per_m2": -25.3, "asymmetry": 0.84, "Vzz_axis": "at 30° to its shortest bond (to Pd)"}}}, "structure": {"cell": {"a": 4.562, "b": 5.466, "c": 9.45}, "sites": [["La", "1a", 0, 0, 0], ["La", "1g", 0, 0.5, 0.5], ["Pd", "1d", 0.5, 0, 0.5], ["Pd", "2q", 0, 0, 0.337], ["Pd", "2r", 0, 0.5, 0.166], ["Au", "1f", 0.5, 0.5, 0], ["Au", "4v", 0.5, 0.2494, 0.2531]], "relaxed_in": "r²SCAN", "starting_structure": "a calculated one from the Open Quantum Materials Database"}, "ground_state": {"method": "r²SCAN", "program": "dft", "energy_above_hull_meV_per_atom": 25, "magnetic_order": "none"}, "notes_on_the_results": {"notes": ["The parameters are for atoms at rest. Velocities are for the γ ray of 77.3 keV. The splitting has the sign of eQVzz, for the ground level's tabulated quadrupole moment Q of +547 mb (Stone, IAEA, INDC(NDS)-0833, 2021). A site's number counts its element's sites in the structure's order.", "At Au1 the isomer shift comes out as +2.28 mm/s.", "At Au2 the isomer shift comes out as +2.46 mm/s.", "By Löwdin's projections in the DFT code, Au1's d orbitals hold 9.68 electrons, and dxy + dx²−y² − (dxz + dyz)/2 − dz² is −0.03, with z along the axis of Vzz; Au2's d orbitals hold 9.68 electrons, and dxy + dx²−y² − (dxz + dyz)/2 − dz² is +0.02, with z along the axis of Vzz. These counts move charge from anions to cations, so they compare only between sites with like neighbours, and to about 0.03 electron. A positive imbalance makes Vzz more positive, but uneven p orbitals, which aren't counted, often outweigh it.", "The isomer shift is against a source in Pt, from the density at the nucleus by a straight line that is fitted to the measured shifts of 12 sites. It misses those by nearly a fifth of their range, so the shift isn't given as a value."]}, "run_times": {"this_property": ["r²SCAN single point with electric field gradients (12 atoms, 792 k-points): 51 s on 4 vCPUs (Intel Xeon).", "r²SCAN single point with electric field gradients on a coarser k-mesh as a check (12 atoms, 392 k-points): 30 s on 4 vCPUs (Intel Xeon).", "r²SCAN single point (12 atoms, 392 k-points): 11 s on 16 vCPUs (AMD EPYC).", "Together these used 8.3 vCPU-minutes."]}}